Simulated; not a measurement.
{"material": "amorphous As₁₉Si₁₈Sb₅Se₅₈", "nominal_atomic_percent": {"As": 19.0, "Sb": 5.0, "Se": 58.0, "Si": 18.0}, "how_its_cells_were_made": "A learned potential (a NEP) cooled 6 melts of about 100 atoms (starting temperature 1200 K) at 0.7 K/ps, under 0.3 GPa, and another, PET-MAD, annealed them. VASP, in r²SCAN+rVV10 without spin, then relaxed each glass's atoms and volume at 0 K. The melts were cooled under a load, which was chosen to bring six trial glasses near their measured densities. So fast a quench leaves more disorder than a real glass has, and the composition may really crystallise or unmix.", "cell": "Number 5 of 6. One cell's values scatter about the glass's.", "atoms_in_the_cell": {"As": 19, "Sb": 5, "Se": 58, "Si": 18}, "structure": {"method": "A learned potential's quench, last relaxed in r²SCAN+rVV10 by our DFT code.", "cubic_cell_side_angstrom": 14.278, "positions_angstrom": {"As": [[11.04, 12.12, 9.49], [10.96, 10.44, 11.33], [2.29, 0.37, 13.65], [3.64, 4.07, 9.23], [2.67, 11.01, 13.18], [3.52, 8.8, 1.46], [9.02, 8.45, 8.87], [10.46, 1.04, 1.75], [11.39, 8.62, 9.7], [14.21, 10.08, 8.94], [14.07, 5.07, 5.0], [11.96, 10.33, 7.98], [3.67, 13.12, 12.26], [10.1, 2.01, 7.26], [11.95, 13.5, 2.86], [11.73, 2.79, 9.01], [4.78, 9.86, 13.83], [2.74, 2.29, 3.49], [8.52, 9.21, 2.79]], "Sb": [[6.28, 1.4, 7.89], [8.93, 0.16, 10.73], [1.78, 5.58, 3.05], [1.38, 11.5, 7.22], [13.44, 10.97, 12.23]], "Se": [[3.81, 2.06, 7.9], [8.73, 11.67, 8.67], [3.18, 5.75, 7.56], [7.64, 9.55, 5.04], [6.88, 6.93, 13.94], [7.59, 12.74, 4.28], [6.5, 5.85, 5.71], [8.94, 6.84, 3.21], [3.9, 8.0, 11.39], [8.27, 0.2, 1.06], [1.51, 3.22, 1.7], [5.9, 4.11, 1.48], [13.8, 0.63, 2.11], [2.6, 13.05, 10.06], [10.7, 8.34, 0.08], [12.99, 7.17, 4.63], [5.97, 4.78, 9.34], [0.42, 8.0, 7.87], [1.12, 2.05, 5.39], [11.22, 4.97, 11.85], [5.66, 11.33, 1.33], [14.17, 13.57, 7.74], [5.27, 7.81, 2.82], [13.29, 13.69, 11.44], [9.61, 4.28, 0.83], [3.7, 4.39, 4.21], [8.2, 12.46, 12.38], [5.89, 1.46, 4.09], [0.66, 2.07, 9.58], [6.39, 0.77, 10.42], [3.07, 6.55, 0.5], [12.55, 3.74, 3.8], [9.53, 4.01, 6.11], [4.19, 0.49, 0.89], [13.66, 2.37, 13.19], [3.63, 12.69, 4.11], [10.34, 1.29, 12.72], [2.4, 7.76, 4.75], [5.25, 13.38, 7.12], [13.3, 5.57, 0.68], [3.1, 2.29, 12.38], [13.77, 9.05, 1.66], [10.14, 7.53, 6.53], [1.91, 11.85, 1.06], [8.83, 6.07, 9.43], [12.02, 11.94, 0.09], [5.41, 11.25, 10.08], [9.34, 2.85, 9.41], [12.31, 5.01, 8.26], [10.62, 10.37, 3.26], [0.7, 5.16, 11.5], [7.73, 8.93, 11.16], [5.7, 8.5, 7.99], [14.25, 10.64, 5.16], [7.66, 3.78, 12.25], [9.44, 1.91, 3.78], [12.19, 0.14, 5.12], [13.86, 8.11, 12.3]], "Si": [[0.56, 14.05, 9.9], [5.48, 8.95, 10.26], [5.57, 13.62, 4.91], [5.3, 6.28, 1.16], [7.79, 0.49, 3.26], [7.54, 4.76, 0.01], [3.9, 12.68, 1.82], [7.61, 11.21, 10.62], [9.81, 3.49, 12.95], [11.71, 10.02, 1.27], [1.01, 2.89, 11.68], [5.38, 6.27, 7.71], [13.57, 1.66, 4.14], [13.24, 4.58, 12.89], [10.17, 5.53, 7.67], [8.16, 7.36, 5.28], [0.42, 8.44, 5.59], [12.94, 7.72, 14.26]]}}, "density": {"method": "The volume that VASP's r²SCAN+rVV10 gave after the learned potential's quench.", "known_error": "It was about 4% under the measured density in 32 chalcogenide glasses and films.", "g_per_cm3": 4.06}, "thermal_conductivity": {"method": "Calculated by the harmonic theory of Allen and Feldman, in r²SCAN+rVV10 without spin, by our plane-wave PAW DFT code. That relaxed the cell's atoms again at its volume, to 0.003 eV/Å, and found its force constants by perturbation theory, at 300 eV and Γ. They were interpolated to 4×4×4 wavevectors. The long-ranged forces of the Born charges are left out in this cell, where the filled and empty levels at that k-point, which may be a defect's, lie within 0.5 eV, and the levels there are smeared by 0.05 eV. A mode's diffusivity sums its couplings to the others by the heat flux, and we gave that sum's delta function a Gaussian's standard deviation of 0.45 meV, which is four spacings of the lower half of the modes. The modes have Bose–Einstein statistics, and the structure is frozen at every temperature. Anharmonicity, the long free paths of sound waves, any electrons' heat and a film's interfaces are left out.", "known_error": "It usually reads low, and it failed its check on changes. For about 35 chalcogenide glasses and films at room temperature, it gave a median of about 0.75 of the measured value, and 0.6 to 1.15 for eight in ten. Most bulk selenides read about 0.7, as did Ge₂Sb₂Te₅, the best-measured film, while one laboratory's films and two Te-rich glasses mostly read high. It followed the changes among bulk Ge–Ga–Se glasses, but among like tellurides it did worse than assuming none. Other temperatures are unchecked, and many such glasses soften or crystallise below 600 K.", "at_300_k_w_per_m_k": 0.139, "along_x_y_and_z_at_300_k_w_per_m_k": [0.128, 0.163, 0.126], "by_temperature_w_per_m_k": {"100 K": 0.126, "150 K": 0.133, "200 K": 0.136, "250 K": 0.138, "300 K": 0.139, "400 K": 0.14, "500 K": 0.141, "600 K": 0.141}}, "run_times": ["r²SCAN+rVV10 relaxation, perturbation theory and Allen–Feldman sums in our DFT code (100 atoms): 861 s on 16 vCPUs (AMD EPYC)."]}